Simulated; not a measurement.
{"formula": "Mg4NiIr", "space_group": "P4/mmm", "property": "relaxed structure and formation energy", "method": {"name": "r²SCAN", "program": "our DFT code", "known_error": "On magnetic metals in our tests, it missed measured formation enthalpies by 0.08 eV per atom and volumes by 2% on average. Its competing phases and elements may have used any of our builds. Put on one zero, their energies agreed within 0.13 meV per atom in nine of ten, but about one magnetic run in fifty ended in another state."}, "notes": ["A learned potential took the relaxation's first steps, and DFT finished it. No distortion of lower symmetry was looked for, except any that an order of spins or orbitals brings, so the crystal may be unstable against one.", "The values with spin–orbit coupling rest on a further run, with no atom moved and the spins started along c. All the others leave it out. In our tests on six compounds, our DFT code and VASP differed by 0.01 eV per atom on average in the coupling's effect on the formation energy.", "The hull is built from a list of measured and predicted phases of these elements, in the same method. Most of those were relaxed by a learned potential and then loosely by DFT, which in a few left the potential's cell as it was.", "In our tests the cohesive energies of 22 transition metals missed by 0.4 eV per atom on average, and a compound carries its elements' errors in proportion.", "The states at the Fermi level are averaged over about 0.1 eV.", "A label such as Mg1 counts that element's sites, in the structure's order.", "The formation energy is relative to hcp Mg, ferromagnetic fcc Ni and fcc Ir.", "Our list of phases has no other structure of this formula, so none was compared."], "caution": "Some of these results are doubtful; see the notes after them.", "structure": {"cell": {"a": 3.145, "c": 10.104}, "sites": [["Mg", "2g", 0, 0, 0.3565], ["Mg", "2h", 0.5, 0.5, 0.143], ["Ni", "1a", 0, 0, 0], ["Ir", "1d", 0.5, 0.5, 0.5]], "relaxed_in": "r²SCAN", "before_relaxation": {"source": "a calculated one from the Alexandria database", "space_group": "P4/mmm", "cell": {"a": 3.175, "c": 10.097}, "sites": [["Mg", "2g", 0, 0, 0.3552], ["Mg", "2h", 0.5, 0.5, 0.1431], ["Ni", "1a", 0, 0, 0], ["Ir", "1d", 0.5, 0.5, 0.5]]}}, "values": {"formation_energy_eV_per_atom": -0.208, "energy_above_hull_meV_per_atom": 74, "cohesive_energy_eV_per_atom": 3.31, "band_gap_eV": 0.0, "states_at_fermi_level_per_eV_per_atom": 0.36, "unenhanced_sommerfeld_coefficient_mJ_per_K2_per_mol_of_atoms": 0.85, "density_g_per_cm3": 5.79, "volume_Å3_per_atom": 16.65, "magnetic_order": "antiferromagnetic", "kind_of_order_is_decided_in_this_method": false, "net_moment_μB_per_formula_unit": 0.0, "formation_energy_with_spin_orbit_eV_per_atom": -0.197, "band_gap_with_spin_orbit_eV": 0.0, "states_at_fermi_level_with_spin_orbit_per_eV_per_atom": 0.36, "dimensions_of_bonding": 3, "is_polar": false, "nearest_neighbours_Å": {"Mg–Ir": 2.65, "Mg–Ni": 2.65}, "neighbours": {"Mg1": "4 Ir at 2.65 Å and 9 Mg (1 at 2.90, 4 at 3.10 and 4 at 3.14 Å)", "Mg2": "4 Ni at 2.65 Å and 9 Mg (1 at 2.89, 4 at 3.10 and 4 at 3.14 Å)", "Ni": "8 Mg at 2.65 Å [cube]", "Ir": "8 Mg at 2.65 Å [cube]"}, "shortest_distances_of_other_pairs_Å": {"Ni–Ni": 3.14, "Ir–Ir": 3.14}, "lowest_mixture_of_other_formulas": [{"formula": "Mg3Ir", "space_group": "P6_3cm", "share_of_atoms": 0.565, "formation_energy_eV_per_atom": -0.35, "structure_is_from": "the Materials Project"}, {"formula": "MgNi2", "space_group": "P6_3/mmc", "share_of_atoms": 0.25, "formation_energy_eV_per_atom": -0.167, "structure_is_from": "the Materials Project"}, {"formula": "Mg44Ir7", "space_group": "F-43m", "share_of_atoms": 0.185, "formation_energy_eV_per_atom": -0.228, "structure_is_from": "the Materials Project"}], "energy_above_that_mixture_meV_per_atom": 74}, "notes_on_the_results": {"notes": ["The magnetic order is undecided, since the lowest states are too close to rank with confidence. DFT often gives a metal weak moments that the real one lacks, so this one's may not be real."]}, "run_times": {"relaxation_and_ground_state": ["The learned potential PET-OMat, first guess at the structure, which DFT may not use (6 atoms): 18 s on 4 vCPUs (Intel Xeon).", "Our DFT code, r²SCAN single point, 12 runs: from 8 s (6 atoms, 100 k-points, spin-polarised) to 54 s (12 atoms, 192 k-points, spin-polarised, light settings) on 4 vCPUs (Intel Xeon), summing to 5.0 min.", "Our DFT code, r²SCAN single point (12 atoms, 484 k-points, spin-polarised): 13 s on 16 vCPUs (AMD EPYC).", "Our DFT code, r²SCAN relaxation, 5 runs (spin-polarised): from 7 s (6 atoms, 392 k-points, 4 steps) to 22 s (12 atoms, 484 k-points, 6 steps) on 16 vCPUs (AMD EPYC), summing to 64 s.", "Our DFT code, r²SCAN single point with band energies (12 atoms, 484 k-points, bands at 126 k-points, spin-polarised): 18 s on 16 vCPUs (AMD EPYC).", "Our DFT code, r²SCAN single point with density of states (12 atoms, 98 k-points, 784-point k-mesh for the density of states, spin-polarised): 14 s on 16 vCPUs (AMD EPYC).", "Our DFT code, r²SCAN+SOC single point with density of states (12 atoms, 98 k-points, 784-point k-mesh for the density of states): 31 s on 16 vCPUs (AMD EPYC).", "Together these used 59 vCPU-minutes."]}}